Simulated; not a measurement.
{"formula": "Ti8FeCu3", "space_group": "P4/mmm", "property": "optical response and colour of a metal", "method": {"name": "r²SCAN", "program": "dft", "known_error": "In our tests on 21 metals, its reflectance near 633 nm missed the measured one by 4 percentage points in the median, but by 19 to 28 in copper, TiN and AuAl₂, and in an earlier test by 38 in VN."}, "notes": ["The spectrum is that of independent particles, without local fields or spin–orbit coupling. The free electrons' damping isn't calculated, but taken as 0.1 eV. The transitions between bands are smeared by 0.1 eV, and their lifetimes, which would smooth peaks and dips, are left out.", "A reflectance is a flat surface's at normal incidence, and the colour is that of its mirror reflection in daylight. They and ε are means over polarisations. The film is free-standing and has that mean ε, and the sunlight is AM1.5G. The sphere is far smaller than the wavelength, and a value for a range is a mean over photon energy.", "r²SCAN puts the filled d bands of Cu too high, so any transitions from them begin too low, in a true metal by some tenths of an eV.", "The lowest plasmon is taken as the first energy at which ε₁ rises through zero with an ε₂ under 2, or under 5 if that zero is sharp. The strongest peak of energy loss can lie far higher. Over 8 eV ε₁ often grazes zero, so the plasmon can be many eV wide, and another zero could have counted. Its energy hasn't been tested against measurement.", "The remaining notes are on the crystal's structure and ground state.", "r²SCAN puts the magnetic metals Cr, Fe and Co too low in energy beside many of their compounds, so one that has been made can seem unstable, most of all where that element is among its competing phases."], "values": {"unscreened_plasma_energy_of_free_electrons_eV": 3.36, "least_unscreened_plasma_energy_over_polarisations_eV": 2.25, "polarisation_of_plasmon_and_onset": "across c", "lowest_plasmon_eV": 15.96, "interband_onset_eV": null, "reflectance_percent": {"450 nm": 55, "550 nm": 62, "633 nm": 61, "650 nm": 61}, "permittivity_at_633_nm": {"ε1": -0.41, "ε2": 32}, "interband_ε2": {"0.5 eV": 63, "0.75 eV": 43, "1 eV": 35, "1.25 eV": 37, "1.5 eV": 29, "2 eV": 31, "3 eV": 15, "5 eV": 8.4}, "plasmonic_quality_−ε1/ε2_at_633_nm": 0.01, "colour_CIELAB": {"L*": 82, "a*": -2, "b*": 5, "C*": 6}, "sunlight_absorbed_by_an_opaque_piece_percent": 40, "daylight_through_a_10_nm_film_percent": 16, "width_of_hyperbolic_range_eV": 0.0, "absorption_of_a_small_sphere_in_water_um2_per_um3": {"400 to 700 nm": 13, "700 to 1350 nm": 3.9}, "mean_interband_ε2_from_800_to_2500_nm": 40}, "structure": {"cell": {"a": 2.937, "c": 20.765}, "sites": [["Ti", "2g", 0, 0, 0.1618], ["Ti", "2g", 0, 0, 0.3271], ["Ti", "2h", 0.5, 0.5, 0.0709], ["Ti", "2h", 0.5, 0.5, 0.4177], ["Fe", "1a", 0, 0, 0], ["Cu", "1b", 0, 0, 0.5], ["Cu", "2h", 0.5, 0.5, 0.2446]], "relaxed_in": "r²SCAN", "starting_structure": "a calculated one, made by putting other elements into a structure from the Materials Project or the Crystallography Open Database and relaxing it with the learned potential PET-OMat"}, "ground_state": {"method": "r²SCAN", "program": "dft", "energy_above_hull_meV_per_atom": 18, "magnetic_order": "none"}, "notes_on_the_results": {"notes": ["The free electrons' plasma energy is 3.36 eV (3.8 across c and 2.2 along c). The plasmon is given for light polarised across c, where the crystal conducts best. That polarisation's ε₁ first rises through zero at 0.75 eV, but with an ε₂ of 37 that is too damped to count as a plasmon. The lowest zero that is sharp, or has little loss, is the plasmon at 15.96 eV.", "For light polarised across c, the ε₂ of the transitions between bands is already over 1 at 0.3 eV, the lowest energy that is looked at, so no onset is given. A clear window, in which it stays under 1 just above the plasmon, is looked for only where the plasmon lies under 5 eV.", "At 633 nm, by axis, ε is 1.7 + 35i across c and −4.6 + 24i along c.", "The absorption of a small sphere of it in water has no strong, clear peak between 0.5 and 5 eV, but rises to 63 μm² per μm³ by 5 eV. The sphere's plasmon needs ε₁ near −3.5 and a small ε₂.", "From 2.94 eV to 3.94 eV, ε₁ is negative for one polarisation and positive for another, and that is the widest of several such stretches. But to count as hyperbolic it has to be larger in size than ε₂ in both, and no such range is 0.05 eV wide. Within that stretch it comes nearest at 3.75 eV, where ε is −2.6 + 15i across c and 2.9 + 16i along c."]}, "run_times": {"this_property": ["r²SCAN single point with independent-particle optics (12 atoms, 484 k-points, 242-point k-mesh for the optics, 187 bands, k·p interpolation between the k-points): 2.7 min on 4 vCPUs (AMD EPYC)."]}}